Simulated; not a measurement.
{"formula": "KMnFe2Br8", "space_group": "P1", "property": "magnetic ground state among collinear orders", "method": {"name": "r²SCAN+U+rVV10 (U = 1.7 eV on Mn and 2.5 eV on Fe)", "program": "dft", "known_error": "On oxides and halides with a U in our tests, it told rightly whether a magnet has a net moment or is an antiferromagnet in 158 of 184, missed measured ordered moments by 0.3 μB on average, and gave an order to 10 of 11 that really have none. Its competing phases and elements may have used any of our builds. Put on one zero, their energies agreed within 0.13 meV per atom in nine of ten, but about one magnetic run in fifty ended in another state."}, "notes": ["The moments are spins alone, and a site's is that within a sphere whose radius is about 0.4 of its atom's shortest bond.", "A label such as Fe2 counts that element's sites, in the structure's order.", "In our tests on five chlorides and bromides, the gap in r²SCAN with a U was up to 1.5 eV too narrow.", "With a U, an order of the d orbitals can distort a crystal far more than it really does."], "caution": "Some of these results are doubtful; see the notes after them.", "structure": {"cell": {"a": 6.505, "b": 6.53, "c": 9.369, "alpha": 84.19, "beta": 84.79, "gamma": 70.69}, "sites": [["K", "1a", 0, 0, 0], ["Mn", "1a", 0.0392, 0.9655, 0.4781], ["Fe", "1a", 0.4007, 0.328, 0.272], ["Fe", "1a", 0.6421, 0.5665, 0.7108], ["Br", "1a", 0.2539, 0.6953, 0.7103], ["Br", "1a", 0.275, 0.2051, 0.5088], ["Br", "1a", 0.2872, 0.7352, 0.2768], ["Br", "1a", 0.3719, 0.2361, 0.0354], ["Br", "1a", 0.7481, 0.6292, 0.9281], ["Br", "1a", 0.7536, 0.1816, 0.6985], ["Br", "1a", 0.7801, 0.715, 0.4984], ["Br", "1a", 0.8063, 0.2458, 0.288]], "relaxed_in": "r²SCAN+U+rVV10 (U = 1.7 eV on Mn and 2.5 eV on Fe)", "starting_structure": "a calculated one from the Alexandria database"}, "values": {"magnetic_order": "ferrimagnetic", "kind_of_order_is_decided_in_this_method": false, "net_moment_μB_per_formula_unit": 4.0, "magnetisation_T": 0.12, "site_moments_μB": {"Mn": -4.46, "Fe2": 3.86, "Fe1": 3.52, "Br7": 0.12, "Br5": 0.15, "Br4": 0.04, "Br1": 0.11, "Br6": 0.11}, "list_of_orders": [{"order": "the ground state's order (spins opposed in all of the Fe1–Mn pairs at 4.08 Å, all of the Fe2–Mn pairs at 4.55 Å, all at 4.58 Å and none of the Fe1–Fe2 pairs at 5.58 Å)", "energy_meV_per_magnetic_atom": -47}, {"order": "spins opposed in all of the Fe1–Mn pairs at 4.08 Å, all of the Fe2–Mn pairs at 4.55 Å, all at 4.58 Å and all of the Fe1–Fe2 pairs at 5.58 Å", "energy_meV_per_magnetic_atom": -47}, {"order": "spins opposed in all of the Fe1–Mn pairs at 4.08 Å, none of the Fe2–Mn pairs at 4.55 Å, all at 4.58 Å and all of the Fe1–Fe2 pairs at 5.58 Å", "energy_meV_per_magnetic_atom": -36}, {"order": "parallel spins", "energy_meV_per_magnetic_atom": 0}]}, "ground_state": {"method": "r²SCAN+U+rVV10", "program": "dft", "energy_above_hull_meV_per_atom": 69}, "notes_on_the_results": {"notes": ["By their coarse meshes of k-points, the list's energies can be several meV off.", "The crystal's relaxation began in space group C2/m with 12 atoms in the primitive cell, and didn't keep that symmetry.", "The magnetic order is undecided, since the lowest states are too close to rank with confidence. One of them has opposed spins and no net moment, and the values are for another. Spins are opposed in all of the Fe1–Mn pairs at 4.10 Å and in all of the Fe2–Mn pairs at 4.53 Å.", "This is the lowest state found from 32 collinear starts. The list's distances and energies, per Mn or Fe atom, are from rougher runs with fewer k-points, on the structure relaxed from parallel spins. With the two compared states relaxed and with the full k-points, this state lies 51 meV per Mn or Fe atom below parallel spins. The list leaves out further states, from −36 up.", "The electrons with a U may settle in several states, and this is the lowest that a search found in this cell. The orbitals with a U have less symmetry than the starting structure, and the atoms were free to follow."]}}